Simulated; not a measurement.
{"formula": "Pt2InSn", "space_group": "P-6m2", "property": "orbital make-up of the electronic states", "method": {"name": "r²SCAN, with Löwdin's projections of the states", "program": "our DFT code", "known_error": "In our tests on 61 crystals, our DFT code and VASP agreed within 0.05 eV on a centre and 1 point on a share nine times in ten, but another choice of orbitals often changes a share by 10 to 60% of itself, and typically moves a centre by 0.1 eV, or by 0.3 for an early metal's d and 0.7 for a metal's p."}, "notes": ["Our DFT code projects the states on free atoms' orbitals, made orthogonal by Löwdin's method, and our own script averages over energy, so counts and shares are approximate.", "A shell's centre is the mean energy of the middle 80% of its filled states, over all its element's atoms, and its marks are the means around their 10% and 90% points. Its count includes its share of the bonds, so a formally empty shell has one too.", "Energies are from the Fermi level, and states are counted down to −12 eV, or −17 for In 5s, In 5p, Sn 5s and Sn 5p. A shell may have gaps between its marks, so its centre is a mean and needn't be a level. Weight in a distant band can pull a mark far out, and the centre too.", "Densities of states are of both spins, and are converged to about 5%, except beside narrow peaks and in dips. Those at the Fermi level are averaged over about 0.1 eV, so beside a steep edge they take in its tail.", "The rest of the states lies in shells that aren't named, such as most elements' outer s, or in no orbital, as between the atoms. Most metals' empty p shells aren't projected on, so their neighbours' counts and shares take in part of that weight.", "These states are calculated without spin–orbit coupling, which would split In 5p, Pt 5d and Sn 5p."], "values": {"filled_shells": {"Pt 5d": {"electrons_per_atom": 9.0, "centre_eV": -3.53, "lower_mark_eV": -5.5, "upper_mark_eV": -1.9}, "In 5s": {"electrons_per_atom": 1.2, "centre_eV": -5.79, "lower_mark_eV": -8.2, "upper_mark_eV": -1.5}, "In 5p": {"electrons_per_atom": 1.9, "centre_eV": -3.69, "lower_mark_eV": -8.1, "upper_mark_eV": -0.6}, "Sn 5s": {"electrons_per_atom": 1.5, "centre_eV": -7.56, "lower_mark_eV": -9.8, "upper_mark_eV": -1.8}, "Sn 5p": {"electrons_per_atom": 2.4, "centre_eV": -3.84, "lower_mark_eV": -6.9, "upper_mark_eV": -0.6}}, "states_at_the_fermi_level_per_eV_per_atom": 0.34, "mean_states_per_eV_per_atom_in_ranges_from_the_fermi_level": {"−1.5 to 0 eV": 0.35, "−0.3 to 0 eV": 0.35, "0 to 0.3 eV": 0.35, "0 to 1.5 eV": 0.36}, "shares_at_the_fermi_level_percent": {"Sn 5p": 31, "Pt 5d": 28, "In 5p": 23, "In 5s": 5, "Sn 5s": 5, "the rest": 8}, "states_at_the_fermi_level_per_eV_per_atom_of_its_element": {"Pt 5d": 0.19, "In 5s": 0.069, "In 5p": 0.31, "Sn 5s": 0.068, "Sn 5p": 0.43}}, "structure": {"cell": {"a": 4.12, "c": 5.519}, "sites": [["Pt", "2g", 0, 0, 0.251], ["In", "1c", "1/3", "2/3", 0], ["Sn", "1f", "2/3", "1/3", 0.5]], "relaxed_in": "r²SCAN", "starting_structure": "a calculated one from the Open Quantum Materials Database"}, "ground_state": {"method": "r²SCAN", "program": "our DFT code", "energy_above_hull_meV_per_atom": 1, "magnetic_order": "none"}, "notes_on_the_results": {"notes": ["Within 1.5 eV of the Fermi level the density of states, per eV and atom and averaged over about 0.1 eV, is highest (0.51) at the lower end of that range. Within 1.5 eV of the Fermi level it is lowest (0.29) at −1.10 eV."]}, "run_times": {"this_property": ["Our DFT code, r²SCAN single point with density of states (4 atoms, 700 k-points, 3,888-point k-mesh for the density of states): 33 s on 4 vCPUs (AMD EPYC)."]}}